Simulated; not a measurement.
{"formula": "NaSrCrF6", "space_group": "P2_1/c", "property": "magnetic ordering temperature, exchange couplings and magnons", "method": {"name": "r²SCAN+U (U = 1 eV on Cr) fit to collinear orders' energies, with a classical Monte Carlo", "program": "The DFT code and UppASD 6.0.2", "known_error": "On oxides and fluorides with a U it was mostly too low, and came within a quarter of the measured ordering temperature for 7 of 9 in our first test but only 1 of 11 in a second, where it gave 0.1 to 2 times the measured one, and it was far too high for a ferromagnetic iodide."}, "notes": ["These values belong to the calculated collinear order, which may well not be the real one, and another order would have others.", "The couplings are from the energies of collinear orders, with the relaxed crystal held. 14 runs were made, in cells of up to 72 atoms. The k-meshes have 12 to 24 points.", "The Curie–Weiss temperature is much rougher than an ordering temperature, and can have the wrong sign where couplings compete.", "With the same couplings, quantum spins S would have mean-field and Curie–Weiss temperatures (S + 1)/S times as large as these classical ones.", "With a U the couplings and magnons may still be too strong. Classical spins order too low, which can hide that in the temperature.", "The remaining notes are on the crystal's structure and ground state.", "In our tests on five chlorides and bromides, the gap in r²SCAN with a U was up to 1.5 eV too narrow. We have tested no fluoride, whose gap may be several eV too narrow.", "r²SCAN+U can choose the wrong magnetic order, or give one to a crystal that really has none."], "caution": "Some of these results are doubtful; see the notes after them.", "structure": {"cell": {"a": 5.566, "b": 9.248, "c": 9.6, "beta": 93.34}, "sites": [["Na", "4e", 0.2232, 0.0458, 0.3956], ["Sr", "4e", 0.2648, 0.6728, 0.5106], ["Cr", "4e", 0.2679, 0.0801, 0.7353], ["F", "4e", 0.0326, 0.0225, 0.8621], ["F", "4e", 0.0232, 0.1802, 0.6283], ["F", "4e", 0.1832, 0.5879, 0.124], ["F", "4e", 0.3554, 0.2384, 0.8516], ["F", "4e", 0.4976, 0.6297, 0.8939], ["F", "4e", 0.4946, 0.0257, 0.1517]], "relaxed_in": "r²SCAN+U (U = 1 eV on Cr)", "starting_structure": "a measured one from the Crystallography Open Database"}, "values": {"curie_temperature_K": null}, "ground_state": {"method": "r²SCAN+U", "program": "dft", "energy_above_hull_meV_per_atom": 0, "magnetic_order": "ferromagnetic", "kind_of_order_is_decided_in_this_method": false}, "notes_on_the_results": {"notes": ["The fit is too poor for any of the figures below to be given as a value. Such a misfit comes from couplings of more than two spins, from orbitals that are filled differently in different orders, or from longer couplings than could be fitted.", "They are fitted to E = −Σ J e·e over pairs of unit vectors, so a positive J favours parallel spins. There are 7 couplings, out to 5.8 Å, which take in those of longer bonds. Of the couplings, 4 are too small to tell from none, and taken as none. The fit misses the energies by 0.02 meV per spin, where those energies span 0.11 meV per spin. The spins are Cr 3.0 μB, by the orders' net moments.", "The chief couplings in meV, each with the first atom's number of such neighbours: Cr–Cr +0.05 (1 at 5.53 Å), +0.03 (2 at 5.74 Å), −0.03 (1 at 5.76 Å).", "All of one atom's couplings add up to: Cr +0.08 meV.", "Cooled in UppASD, the model ends in a spiral or canted state, 0.01 meV per spin below this order. That gain is 17.3% of the cooled state's energy. In that state the Cr–Cr pairs at 5.74 Å that are parallel in this order have a mean cosine of +0.71, and the Cr–Cr pairs at 5.76 Å that are parallel in this order have a mean cosine of −0.50. The gain is under twice what the fit misses its own energies by, so it doesn't show which state is really lower.", "In a classical Monte Carlo (UppASD) the cooled state orders at 0.09 K, against 0.36 K in mean field. That state isn't the collinear order that was calculated. In one direction its order has next to no stiffness, since its layers or chains are hardly coupled or since couplings cancel, and a lone layer or chain of such spins never quite orders. So the Monte Carlo's figure is only an estimate: the temperature at which the order spreads across the finite sample that was simulated, or across one of its layers. Whether and where the real crystal orders would depend on its anisotropy and on quantum fluctuations, which are left out. The Curie–Weiss temperature is +0.30 K for these classical spins.", "The remaining notes are on the crystal's structure and ground state.", "The magnetic order is undecided, since the lowest states are too close to rank with confidence.", "The gap depends on the order: in r²SCAN+U and on the same k-points, another state, with opposed spins and no net moment, has a gap that is 0.08 eV wider."]}, "run_times": {"this_property": ["r²SCAN+U single point, 14 runs (spin-polarised): from 14 s (36 atoms, 24 k-points) to 26 s (72 atoms, 16 k-points) on 16 vCPUs (AMD EPYC), summing to 5.0 min.", "UppASD, classical Heisenberg Monte Carlo temperature scan with the model's ground state (4 spins and 8 couplings per cell, supercells of some thousands of spins): 77 s on 16 vCPUs (AMD EPYC).", "Together these used 1.7 vCPU-hours."]}}